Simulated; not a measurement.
{"formula": "SrLa2Ni", "space_group": "R3m", "property": "orbital make-up of the electronic states", "method": {"name": "r²SCAN, with Löwdin's projections of the states", "program": "our DFT code", "known_error": "In our tests on 61 crystals, our DFT code and VASP agreed within 0.05 eV on a centre and 1 point on a share nine times in ten, but another choice of orbitals often changes a share by 10 to 60% of itself, and typically moves a centre by 0.1 eV, or by 0.3 for an early metal's d and 0.7 for a metal's p."}, "notes": ["Our DFT code projects the states on free atoms' orbitals, made orthogonal by Löwdin's method, and our own script averages over energy, so counts and shares are approximate.", "A shell's centre is the mean energy of the middle 80% of its filled states, over all its element's atoms, and its marks are the means around their 10% and 90% points. Its count includes its share of the bonds, so a formally empty shell has one too.", "Energies are from the Fermi level, and states are counted down to −12 eV, or −17 for La 5d. A shell may have gaps between its marks, so its centre is a mean and needn't be a level. Weight in a distant band can pull a mark far out, and the centre too.", "Densities of states are of both spins, and are converged to about 5%, except beside narrow peaks and in dips. Those at the Fermi level are averaged over about 0.1 eV, so beside a steep edge they take in its tail.", "The rest of the states lies in shells that aren't named, such as most elements' outer s, or in no orbital, as between the atoms. Most metals' empty p shells aren't projected on, so their neighbours' counts and shares take in part of that weight.", "The empty d shell of Sr is projected on for the shares, and not for the counts.", "The d shells of Sr and La are wide enough to take in part of the neighbours' states, so their weight in the filled states and at the Fermi level can be too high.", "The f shell of La is empty in the free atom, so its count is mixed in from other states, and its weight in the filled states and at the Fermi level depends much on the projection."], "caution": "The crystal's structure or ground state is in some doubt; see the notes after the results.", "values": {"filled_shells": {"La 5d": {"electrons_per_atom": 2.3, "centre_eV": -1.65, "lower_mark_eV": -3.0, "upper_mark_eV": -0.2}, "La 4f": {"electrons_per_atom": 0.1, "centre_eV": -1.68, "lower_mark_eV": -2.9, "upper_mark_eV": -0.2}, "Ni 3d": {"electrons_per_atom": 8.8, "centre_eV": -2.5, "lower_mark_eV": -2.9, "upper_mark_eV": -2.2}}, "states_at_the_fermi_level_per_eV_per_atom": 0.96, "mean_states_per_eV_per_atom_in_ranges_from_the_fermi_level": {"−1.5 to 0 eV": 0.7, "−0.3 to 0 eV": 0.76, "0 to 0.3 eV": 1.59, "0 to 1.5 eV": 1.76}, "shares_at_the_fermi_level_percent": {"La 5d": 58, "Sr 4d": 19, "La 4f": 5, "Ni 3d": 3, "the rest": 15}, "states_at_the_fermi_level_per_eV_per_atom_of_its_element": {"Sr 4d": 0.71, "La 5d": 1.12, "La 4f": 0.1, "Ni 3d": 0.12}}, "structure": {"cell": {"a": 4.165, "c": 30.291}, "sites": [["Sr", "3a", 0, 0, 0], ["La", "3a", 0, 0, 0.2176], ["La", "3a", 0, 0, 0.4516], ["Ni", "3a", 0, 0, 0.8354]], "relaxed_in": "r²SCAN", "starting_structure": "a calculated one from the Alexandria database"}, "ground_state": {"method": "r²SCAN", "program": "our DFT code", "energy_above_hull_meV_per_atom": 72, "magnetic_order": "ferromagnetic", "kind_of_order_is_decided_in_this_method": false}, "notes_on_the_results": {"notes": ["Within 1.5 eV of the Fermi level the density of states, per eV and atom and averaged over about 0.1 eV, is highest (2.27) at +0.60 eV. It stays above half of that from +0.03 to +0.97 eV. Within 1.5 eV of the Fermi level it is lowest (0.54) at the lower end of that range.", "The remaining notes are on the crystal's structure and ground state.", "The magnetic order is undecided, since a rougher run with opposed spins, which are slight within the atomic spheres, ended near or below parallel spins and wasn't followed up. DFT often gives a metal weak moments that the real one lacks, so this one's may not be real."]}, "run_times": {"this_property": ["Our DFT code, r²SCAN single point with density of states, 2 runs (4 atoms, 10×10×10 k-mesh, 18×18×18 k-mesh for the density of states, spin-polarised): 2.3 to 7.3 min each on 16 vCPUs.", "Of these, the runs added for the analysis of the shells (methods run: r²SCAN) used 37 vCPU-minutes.", "Of these, the runs added for the analysis of the Fermi level (methods run: r²SCAN) used 2.0 vCPU-hours.", "A calculation may also rest on runs that weren't added for it."]}}